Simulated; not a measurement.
{"material": "amorphous SiO₂/largely crystalline HfO₂ with an oxide layer of 75% Tl and 25% Sc", "family": "dipole layers between amorphous silica and largely crystalline hafnia", "design": {"dopant": "Sc", "codopant": "Tl", "share": 75}, "added_cations_1e14_per_cm2": {"Sc": 1.81, "Tl": 5.44}, "method": "Learned potentials made this structure. NEP89 quenched the two films, and PET-MAD relaxed them, and then, with every mass set to 25 u, melted the middle of the stack at 5000 K, held it at 3200 K for 4.5 ps, cooled it to 1400 K in 9 ps and then to 100 K, and relaxed it. r²SCAN at 500 eV (PAW, Γ point, dipole correction) then relaxed it for up to 12 steps, towards 0.12 eV/Å. Atoms tagged 0 stayed where the potentials put them, and those tagged 2 moved as one body. The undoped stacks' and crystalline oxides' values were calculated beforehand in the DFT code, with the same PAW files. A threshold shift is the vacuum step of a blank, which is the same stack with a layer of HfO₂, less this stack's.", "check_against_measurements": "This method missed its check: for six elements, differences between mean shifts were 0.32 V off, where 0.25 was allowed and predicting no change gives 0.44. That supports a large change's direction, and not its size. The other quantities are unchecked. Measured with Sc alone, in other stacks: −0.05 V for a whole film of its oxide, with fixed charge taken out (Adachi et al., ECS Transactions 11(4), 157, 2007). No measured shift was compared for Tl.", "limits": "There is no silicon channel, gate metal or fixed charge, and the layer was put at the interface by hand. The potentials have no explicit long-range electrostatics. PET-MAD's energies favour large dipoles more than r²SCAN's do, so it probably exaggerates differences between layers. The slab's free faces can set its gap. The melt's height is fixed by an assumed volume for each oxide, which the added thickness mostly repeats.", "note": "This is one small glass. Its step scatters from glass to glass by 0.6 to 1.2 V, depending on the layer, so only the mean of many is a prediction. A state's shares are as the DFT code divides it among the atoms, and another division would give other shares.", "zero_of_the_shifts": "The blank only adds HfO₂ to HfO₂, which should shift nothing, yet its vacuum step lies 0.26 ± 0.05 V from that of the stack with no layer, for an unknown cause. So the zero of these shifts is unsure by about that much, and those from the blank were mostly more negative than the measured ones.", "threshold_shift_of_all_cells_V": {"mean": -1.043, "standard_error": 0.072, "cells": 125, "mean_from_the_stack_with_no_layer": -0.776}, "r2SCAN": {"vacuum_step_hafnia_less_silica_eV": 0.172, "slab_gap_eV": 3.176, "highest_filled_state_shares": {"O": 0.62, "Si": 0.0, "Hf": 0.06, "Tl": 0.32, "Sc": 0.0}, "lowest_empty_state_shares": {"O": 0.34, "Si": 0.06, "Hf": 0.02, "Tl": 0.56, "Sc": 0.02}, "threshold_shift_V": -0.968, "largest_force_left_eV_per_angstrom": 0.08, "dopants": {"Sc": {"effective_coordination_number": 4.47, "oxygen_bond_angstrom": 2.05, "share_of_its_oxygens_on_Si": 0.5, "share_of_its_oxygens_on_Hf": 0.5}, "Tl": {"effective_coordination_number": 4.21, "oxygen_bond_angstrom": 2.718, "share_of_its_oxygens_on_Si": 0.48, "share_of_its_oxygens_on_Hf": 0.68}}, "Si_O_Si_bridges": 43, "oxygens_on_one_Si": 10, "O_O_bonds": 0}, "structure_from_the_learned_potentials": {"cell_angstrom": [10.5, 10.5, 29.0], "elements": "O Si O O Si O O O Si O O O Si Si O O Si O O Si Si Si O O O O O O O Si Si O O Si O Si Si O Si O O O O O O O Si O O Si O Si O Si O Si O O O Si O O O Si O O Si Si O O O O O O Hf O O Hf O Hf O Hf O O Hf O O O O O O Hf O O Hf Hf O O Hf O Hf O O O O O O Hf Hf Hf O Hf O Hf Hf O Hf O O O O Hf O O O Hf Hf O O Hf O O O Hf O O Hf O O O Hf O O O Tl Tl O O Sc Tl Tl O O O Tl Sc Tl O", "tags": "11101001111001111000000001101101110011010000100011111010011010010000101122212222121121212211212111112211211111222112112211221221122212111222122111111111111111", "positions_angstrom": [[0.515, 9.535, 12.458], [9.643, 10.065, 11.844], [5.952, 6.15, 9.142], [5.727, 4.44, 7.309], [5.954, 9.614, 14.413], [9.86, 3.636, 5.909], [4.069, 10.345, 7.648], [7.518, 8.07, 10.566], [10.435, 3.823, 14.141], [6.986, 3.983, 9.749], [6.117, 8.536, 13.12], [3.89, 1.062, 5.306], [5.192, 7.603, 6.094], [5.757, 1.28, 10.986], [0.62, 1.822, 10.302], [3.178, 5.875, 9.217], [1.682, 6.656, 9.271], [2.062, 2.992, 5.658], [9.553, 6.292, 6.067], [6.739, 4.906, 8.467], [4.602, 10.347, 6.103], [10.162, 10.208, 6.535], [0.714, 2.523, 7.846], [4.682, 3.587, 5.221], [3.867, 2.398, 7.564], [8.357, 9.432, 12.583], [1.955, 8.294, 9.42], [0.279, 1.008, 5.738], [8.797, 2.089, 9.094], [8.507, 8.694, 9.378], [3.622, 2.554, 5.944], [0.983, 5.98, 10.523], [4.528, 1.858, 11.789], [6.962, 9.022, 11.81], [6.201, 0.14, 6.27], [4.479, 6.776, 8.937], [2.058, 9.661, 13.006], [9.551, 1.134, 12.19], [4.22, 1.172, 8.59], [3.31, 0.278, 9.772], [7.399, 4.626, 5.333], [4.439, 8.884, 5.396], [8.222, 4.952, 7.78], [5.248, 6.187, 5.299], [5.555, 1.558, 9.367], [1.017, 6.368, 7.775], [5.783, 4.693, 5.717], [9.318, 7.638, 8.403], [0.632, 5.318, 14.122], [10.354, 2.409, 11.634], [7.145, 9.43, 15.498], [3.175, 9.158, 10.146], [10.323, 6.413, 16.848], [8.778, 4.847, 6.234], [6.11, 10.197, 11.125], [7.301, 9.563, 6.773], [8.658, 9.953, 5.994], [0.706, 3.07, 12.839], [2.956, 9.119, 11.766], [10.303, 7.266, 7.159], [7.18, 2.012, 11.317], [10.142, 0.188, 8.089], [4.367, 7.405, 7.464], [8.032, 2.901, 10.279], [7.586, 9.566, 8.376], [0.325, 8.695, 6.505], [10.347, 1.604, 8.857], [0.586, 2.57, 6.23], [9.278, 3.539, 11.13], [6.732, 8.081, 6.37], [9.514, 9.62, 10.287], [4.434, 8.113, 9.912], [8.817, 9.344, 21.764], [5.318, 6.622, 21.964], [1.819, 8.096, 23.349], [7.214, 9.167, 18.297], [3.56, 1.7, 23.773], [0.064, 0.259, 22.243], [5.311, 4.092, 21.767], [0.065, 5.508, 22.25], [9.055, 0.511, 18.016], [5.32, 8.095, 23.354], [3.636, 10.461, 20.118], [0.802, 0.338, 15.837], [7.066, 0.258, 22.25], [6.148, 2.717, 18.941], [7.064, 1.697, 23.778], [8.684, 1.392, 15.683], [0.068, 9.391, 23.716], [1.816, 6.621, 21.961], [5.304, 0.297, 17.826], [4.765, 2.159, 17.508], [1.814, 1.372, 21.957], [2.444, 9.881, 17.656], [8.812, 2.844, 23.354], [1.936, 9.625, 19.52], [1.869, 7.635, 19.132], [4.534, 9.295, 15.103], [7.32, 0.336, 16.909], [3.605, 1.613, 15.882], [1.812, 2.843, 23.35], [7.071, 9.391, 23.726], [4.927, 5.112, 17.832], [6.419, 2.119, 16.363], [3.567, 6.952, 23.773], [2.858, 6.569, 16.275], [3.481, 5.353, 20.081], [5.33, 4.309, 19.672], [1.822, 3.713, 19.576], [3.541, 6.449, 18.234], [0.064, 1.697, 23.774], [3.566, 5.508, 22.248], [8.817, 6.622, 21.962], [2.757, 10.264, 15.731], [1.274, 5.428, 16.063], [8.815, 1.374, 21.961], [0.224, 6.588, 18.815], [7.072, 0.142, 20.231], [3.57, 9.394, 23.725], [0.069, 6.949, 23.778], [0.501, 3.384, 15.657], [8.778, 9.727, 19.597], [5.323, 9.342, 21.768], [5.316, 1.37, 21.964], [0.193, 5.14, 20.118], [8.819, 8.095, 23.351], [7.065, 5.507, 22.252], [1.782, 5.057, 18.042], [0.178, 10.44, 20.071], [3.565, 0.258, 22.247], [7.055, 4.14, 23.728], [1.822, 9.343, 21.764], [2.043, 8.723, 14.338], [5.312, 2.846, 23.353], [6.936, 5.363, 20.095], [5.542, 3.344, 14.078], [5.444, 9.623, 19.477], [8.806, 4.094, 21.77], [7.069, 6.948, 23.779], [1.812, 4.093, 21.767], [10.345, 1.667, 16.805], [0.057, 4.14, 23.724], [3.561, 4.143, 23.725], [9.399, 7.896, 19.252], [8.563, 3.46, 19.339], [3.888, 6.972, 13.974], [4.736, 7.898, 18.844], [6.04, 0.671, 13.912], [4.358, 1.868, 13.785], [9.604, 6.223, 11.971], [2.88, 4.486, 11.563], [3.546, 2.903, 19.012], [0.74, 2.479, 18.492], [8.863, 3.698, 14.017], [7.177, 6.742, 17.646], [7.233, 2.506, 14.494], [9.878, 8.693, 15.116], [2.602, 0.557, 13.602]]}, "structure_after_r2SCAN": {"cell_angstrom": [10.5, 10.5, 29.0], "elements": "O Si O O Si O O O Si O O O Si Si O O Si O O Si Si Si O O O O O O O Si Si O O Si O Si Si O Si O O O O O O O Si O O Si O Si O Si O Si O O O Si O O O Si O O Si Si O O O O O O Hf O O Hf O Hf O Hf O O Hf O O O O O O Hf O O Hf Hf O O Hf O Hf O O O O O O Hf Hf Hf O Hf O Hf Hf O Hf O O O O Hf O O O Hf Hf O O Hf O O O Hf O O Hf O O O Hf O O O Tl Tl O O Sc Tl Tl O O O Tl Sc Tl O", "tags": "11101001111001111000000001101101110011010000100011111010011010010000101122212222121121212211212111112211211111222112112211221221122212111222122111111111111111", "positions_angstrom": [[0.531, 9.416, 12.534], [9.664, 9.903, 11.877], [5.946, 6.141, 9.137], [5.727, 4.44, 7.309], [6.068, 9.177, 14.396], [9.86, 3.636, 5.909], [4.069, 10.345, 7.648], [7.537, 7.962, 10.497], [10.557, 3.411, 14.228], [7.019, 3.989, 9.756], [6.15, 8.237, 12.999], [3.89, 1.062, 5.306], [5.192, 7.603, 6.094], [5.794, 1.178, 11.013], [0.607, 1.734, 10.3], [3.18, 5.875, 9.216], [1.68, 6.648, 9.271], [2.062, 2.992, 5.658], [9.553, 6.292, 6.067], [6.739, 4.906, 8.467], [4.602, 10.347, 6.103], [10.162, 10.208, 6.535], [0.714, 2.523, 7.846], [4.682, 3.587, 5.221], [3.867, 2.398, 7.564], [8.387, 9.221, 12.576], [1.954, 8.284, 9.381], [0.279, 1.008, 5.738], [8.806, 2.116, 9.077], [8.508, 8.668, 9.368], [3.622, 2.554, 5.944], [0.962, 5.964, 10.506], [4.589, 1.661, 11.903], [6.995, 8.868, 11.768], [6.201, 0.14, 6.27], [4.479, 6.776, 8.937], [2.1, 9.425, 13.035], [9.496, 0.976, 12.161], [4.22, 1.172, 8.59], [3.288, 0.277, 9.755], [7.399, 4.626, 5.333], [4.439, 8.884, 5.396], [8.222, 4.952, 7.78], [5.248, 6.187, 5.299], [5.534, 1.536, 9.405], [1.017, 6.368, 7.775], [5.783, 4.693, 5.717], [9.318, 7.638, 8.403], [0.755, 4.9, 14.222], [10.332, 2.245, 11.656], [7.268, 8.899, 15.443], [3.165, 9.149, 10.115], [10.654, 5.876, 16.922], [8.778, 4.847, 6.234], [6.213, 10.108, 11.108], [7.301, 9.563, 6.773], [8.658, 9.953, 5.994], [0.778, 2.759, 12.848], [2.946, 9.038, 11.716], [10.303, 7.266, 7.159], [7.186, 1.971, 11.296], [10.142, 0.188, 8.089], [4.367, 7.405, 7.464], [8.042, 2.884, 10.296], [7.586, 9.566, 8.376], [0.325, 8.695, 6.505], [10.347, 1.604, 8.857], [0.586, 2.57, 6.23], [9.302, 3.441, 11.196], [6.732, 8.081, 6.37], [9.544, 9.535, 10.296], [4.444, 8.133, 9.873], [9.138, 8.581, 21.801], [5.638, 5.858, 22.0], [2.139, 7.332, 23.386], [7.549, 8.481, 18.269], [3.88, 0.936, 23.809], [0.385, -0.504, 22.279], [5.631, 3.329, 21.803], [0.385, 4.745, 22.286], [9.34, -0.146, 18.026], [5.64, 7.332, 23.39], [3.965, 9.688, 20.142], [0.988, -0.232, 15.92], [7.386, -0.506, 22.287], [6.429, 1.969, 19.072], [7.384, 0.934, 23.815], [8.888, 0.813, 15.707], [0.388, 8.627, 23.753], [2.136, 5.858, 21.998], [5.591, -0.409, 17.882], [5.026, 1.466, 17.644], [2.135, 0.608, 21.994], [2.688, 9.241, 17.681], [9.132, 2.081, 23.39], [2.243, 8.915, 19.557], [2.211, 6.943, 19.156], [4.657, 8.781, 15.064], [7.574, -0.308, 16.95], [3.843, 1.035, 15.994], [2.132, 2.08, 23.387], [7.391, 8.628, 23.763], [5.186, 4.31, 17.853], [6.666, 1.499, 16.493], [3.888, 6.188, 23.809], [3.17, 5.955, 16.281], [3.782, 4.647, 20.104], [5.64, 3.599, 19.731], [2.114, 3.047, 19.619], [3.868, 5.722, 18.239], [0.385, 0.933, 23.811], [3.886, 4.745, 22.284], [9.137, 5.858, 21.999], [2.936, 9.748, 15.787], [1.553, 4.852, 16.114], [9.135, 0.611, 21.997], [0.549, 5.919, 18.887], [7.38, -0.619, 20.258], [3.89, 8.63, 23.761], [0.389, 6.186, 23.814], [0.692, 2.852, 15.663], [9.098, 9.035, 19.608], [5.643, 8.579, 21.804], [5.636, 0.607, 22.001], [0.502, 4.434, 20.154], [9.139, 7.332, 23.387], [7.385, 4.743, 22.288], [2.081, 4.389, 18.05], [0.491, 9.731, 20.098], [3.885, -0.506, 22.284], [7.376, 3.376, 23.764], [2.142, 8.579, 21.8], [2.146, 8.334, 14.245], [5.632, 2.082, 23.389], [7.255, 4.643, 20.118], [5.713, 2.892, 14.301], [5.766, 8.87, 19.497], [9.127, 3.331, 21.806], [7.39, 6.184, 23.815], [2.133, 3.329, 21.804], [10.537, 1.11, 16.86], [0.378, 3.376, 23.76], [3.881, 3.379, 23.761], [9.704, 7.194, 19.319], [8.852, 2.782, 19.378], [3.953, 6.579, 13.924], [5.119, 7.13, 18.818], [6.151, 0.252, 13.965], [4.496, 1.48, 13.922], [9.71, 6.092, 12.123], [2.82, 4.207, 11.406], [3.813, 2.164, 19.13], [1.012, 1.854, 18.509], [8.985, 3.274, 14.145], [7.496, 6.013, 17.678], [7.402, 2.022, 14.661], [10.08, 8.187, 15.186], [2.702, 0.241, 13.732]]}, "run_times": ["melt and quench of 2 cells with the learned potential PET-MAD, 64 runs (158 atoms): 2,250 to 5,019 s each on 4 vCPUs (AMD EPYC, Intel Xeon).", "r²SCAN relaxation, 125 runs (158 atoms): 89 to 966 s each on 16 vCPUs (AMD EPYC, Intel Xeon).", "HSE06 single point, 4 runs (158 atoms): 521 to 695 s each on 16 vCPUs (AMD EPYC, Intel Xeon)."]}